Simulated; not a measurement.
{"film": "amorphous InGaZnO₄ (cooled at 3 K/ps)", "defect": "two H in an oxygen vacancy", "method": "Plane-wave PAW DFT in VASP 6.6.1, with the potentials In_d, Ga_d_GW, Zn, O and H, at 450 eV, in a periodic amorphous cell of about 72 metal atoms, made self-consistent at the one k-point (¼, ¼, ¼). Each run begins with a rough one in PBEsol, which in a charged cell gives a BRMIX warning, as it starts from neutral atoms. Every run is a single point at a structure that r²SCAN relaxed in our DFT code, in a cell that a learned potential had quenched. A defect's structure is a minimum from a search about one site. It needn't be the lowest there, nor its charge the stable one. The cell has one defect for about 100 O, and a uniform background cancels any charge. Its O are matched to the perfect film's by the least movement, which also names any vacant site, and a distance from the defect is from the nearest of that site and its H. r²SCAN and LAK are meta-GGAs, and HSE06 is a screened hybrid. A quadrupole coupling, as NMR sees it, is C_Q = eQV_zz/h, where V_zz is the largest principal value in size of the electric field gradient at the nucleus, with the atoms at rest and no spin. η is that tensor's asymmetry, from 0 to 1, and near 1 the sign of C_Q means little. Q is 2.85783 for ²H, −25.58 for ¹⁷O, 772 for ¹¹⁵In, 107 for ⁷¹Ga and 122 for ⁶⁷Zn, in mb (Pyykkö, Mol. Phys. 116, 1328, 2018), the last good to 8%. The cores are frozen, so their polarisation is left out. The atoms described are any H, any hydroxyl's O, the nearest metal to any H on metal and, where electrons are trapped, the nearby metal or pair of metals whose spheres gain most s electrons in r²SCAN. Beside an H, those must also match the metals that hold the electrons in our DFT code. If that leaves no O or no metal, the most changed one is added, which is that within 4 Å whose 1s level the defect moves most, up or down. In, Ga and Zn count as bonded to O within 2.65, 2.35 and 2.5 Å, and to H within 2.45, 2.2 and 2.25, and H to O within 1.3.", "film's_making": "The film is modelled by 8 cubic, periodic and stoichiometric cells of 168 atoms, with no surface and no hydrogen of their own. A learned potential cooled each from a melt, at 3 K/ps from 1,900 to 700 K, at no pressure. r²SCAN relaxed the cells to zero pressure, though a cube keeps a shear stress of about 1 GPa, and aged them: it put a vacancy (neutral, and +2) or a proton at each O, or a hydride beside each metal atom, relaxed, undid that and relaxed again, and kept any form that was over 0.04 eV lower with no O–O or metal–metal bond. A wider search can still find lower ones. A sputtered or ALD film isn't made so, and its structure may differ.", "known_errors": "Against PySCF's r²SCAN with all electrons in 11 small molecules, the gradients at In, Ga and Zn were on average 10 to 12% too small with the usual potentials, and 2 to 4% with semicore ones, which free the next s and p shells. With either they were about 4% too small at O, and 3% too large at H. In four cells of amorphous InGaZnO₄, semicore potentials raised In's by 10%, Ga's by 9% and Zn's by 4%. No value here is corrected for that. In five defects' cells with the usual potentials, a cutoff of 600 eV or four k-points moved an element's in r²SCAN by under 1% on average. No larger cell was tried, and no second code has repeated a film.", "lab_check": "Against seven measured couplings of Zn, Ga and O in crystalline oxides and hydroxides, r²SCAN's median miss was 20%, which misses our bar of 15%, LAK's 20% and HSE06's 18%. r²SCAN's were 20 to 26% too small at three Ga, 43% at the one Zn, and up to 17% too large at three O. With semicore potentials, which we tried afterwards, its median miss was 18%. We found none at In or H, or in a film.", "series": "Quadrupole couplings: pairs of H in oxygen vacancies in amorphous InGaZnO₄ (cooled at 3 K/ps)", "cell": {"name": "cell 2, site 92", "atoms_with_no_defect": "In24 Ga24 Zn24 O96", "side_Å": 12.95, "film's_density_g/cm³": 5.88}, "charge": "+2", "hydrogen_is": "one H on metal and a hydroxyl", "metals_about_the_vacant_site_in_the_perfect_film": "In2Zn", "atoms_within_4_Å_of_the_defect_or_described_below,_by_their_numbers_in_this_cell,_xyz_in_Å": "the vacant site: -0.10 0.77 -0.18; H 167: 0.00 0.00 0.00; H 168: -1.41 1.63 -2.64; O 149: -1.70 2.12 -3.44; In 23: -0.10 -0.95 -1.57; In 0: -1.22 0.36 1.49; O 147: 0.60 1.88 -1.81; Zn 56: -0.25 2.88 -0.14; In 16: -3.63 2.65 -2.53; O 83: 0.00 2.28 1.74; O 85: -3.58 0.59 -1.97; In 18: 0.41 2.99 -3.67; In 2: -1.50 0.45 -4.85; O 96: -1.22 -0.80 -3.23; O 139: -1.89 3.51 -0.93; O 142: -2.51 -0.82 0.20; O 115: 0.30 -0.28 2.80; O 86: 1.90 -1.06 -1.91; Ga 25: 2.29 2.21 -1.11; O 113: 0.36 1.54 -5.09; O 155: -0.90 -2.81 -0.82; O 87: -2.84 1.73 0.98; O 107: 3.05 0.91 0.06; Ga 45: 2.99 -0.96 -0.45; Zn 64: -3.10 -1.17 -2.85; Zn 48: 1.38 1.33 2.79; Zn 49: 1.45 -1.73 2.58; O 72: 1.62 3.76 -0.20; O 109: 2.63 -2.03 0.96; Ga 28: -2.29 -2.64 0.40; O 108: -0.13 4.90 -3.02; Ga 44: -3.73 0.53 -0.17; O 130: -3.43 4.65 -3.18; O 145: -3.52 -0.57 -4.81; O 153: -4.92 2.02 -4.11; In 15: -1.97 5.40 -1.90", "nuclei": [{"nucleus": "²H of atom 167", "is": "an H on metal", "neighbours_(and_how_many_O_each_metal_has)": "In at 1.84 Å (3 O), In at 1.96 Å (5 O); nearest O at 2.65 and 2.68 Å", "C_Q_MHz": {"r²SCAN": 0.06, "LAK": 0.063, "HSE06": 0.062}, "η": {"r²SCAN": 0.23, "LAK": 0.23, "HSE06": 0.22}}, {"nucleus": "²H of atom 168", "is": "a hydroxyl's H", "neighbours_(and_how_many_O_each_metal_has)": "nearest O at 0.974 and 2.20 Å; its O has In at 2.19 Å (5 O), In at 2.19 Å (6 O), In at 2.30 Å (5 O)", "C_Q_MHz": {"r²SCAN": 0.275, "LAK": 0.274, "HSE06": 0.277}, "η": {"r²SCAN": 0.05, "LAK": 0.05, "HSE06": 0.05}}, {"nucleus": "¹⁷O of atom 149", "is": "a hydroxyl's O", "neighbours_(and_how_many_O_each_metal_has)": "In at 2.19 Å (5 O), In at 2.19 Å (6 O), In at 2.30 Å (5 O); H at 0.974 Å", "from_the_defect_Å": 0.97, "in_the_perfect_film": "In at 2.06 Å (6 O), In at 2.07 Å (5 O), In at 2.09 Å (5 O)", "moved_from_there_Å": 0.2, "in_the_perfect_film_in_r²SCAN": {"C_Q_MHz": 4.45, "η": 0.23}, "C_Q_MHz": {"r²SCAN": -5.72, "LAK": -6.15, "HSE06": -5.61}, "η": {"r²SCAN": 0.22, "LAK": 0.17, "HSE06": 0.25}}, {"nucleus": "¹¹⁵In of atom 23", "is": "the nearest metal to an H on metal", "neighbours": "O at 2.01, 2.03 and 2.16 Å; H at 1.84 Å; nearest metal Zn at 3.27 Å", "from_the_defect_Å": 1.84, "in_the_perfect_film": "O at 2.01, 2.03, 2.06 and 2.12 Å; nearest metal Ga at 3.32 Å", "moved_from_there_Å": 1.12, "in_the_perfect_film_in_r²SCAN": {"C_Q_MHz": -297, "η": 0.86}, "C_Q_MHz": {"r²SCAN": -255, "LAK": -251, "HSE06": -267}, "η": {"r²SCAN": 0.88, "LAK": 0.88, "HSE06": 0.89}}], "other_atoms_within_4_Å": {"columns": "the atom (and its neighbours), its distance from the defect in Å, C_Q in MHz in the perfect film in r²SCAN, the same here in r²SCAN, LAK and HSE06, and η here in r²SCAN", "rows": ["In 0 (5 O and 1 H, was 6 O) 1.96 316 177 176 183 0.91", "O 147 (InGaZn, was In2Ga) 2.09 5.61 3.34 3.20 3.49 0.64", "Zn 56 (4 O) 2.12 -19.6 28.4 29.1 28.6 0.70", "In 16 (6 O) 2.44 225 184 182 193 0.43", "O 83 (In2Zn2) 2.45 3.48 -4.10 -3.90 -4.32 0.64", "O 85 (InGaZn) 2.49 4.94 5.01 4.68 5.24 0.23", "In 18 (5 O) 2.50 -200 396 391 421 0.79", "In 2 (5 O) 2.50 237 355 350 375 0.80", "O 96 (In2Zn) 2.51 4.86 -5.31 -4.90 -5.63 0.96", "O 139 (In3Zn) 2.59 -2.74 -2.69 -2.61 -2.68 0.21", "O 142 (InGa2) 2.65 5.08 4.45 4.16 4.67 0.50", "O 115 (In2Zn2) 2.83 -2.40 -2.41 -2.27 -2.48 0.74", "O 86 (In2Ga) 2.89 4.29 4.98 4.51 5.29 0.41", "Ga 25 (4 O) 2.95 -12.2 16.6 16.6 17.3 0.54", "O 113 (In2Ga) 3.02 4.34 5.09 4.64 5.37 0.26", "O 155 (In2Ga, was InGaZn) 3.06 4.56 5.56 5.11 5.89 0.14", "O 87 (In3Ga) 3.13 -2.47 2.18 2.14 2.19 0.89", "O 107 (Ga3) 3.16 6.29 6.12 5.76 6.33 0.56", "Ga 45 (4 O) 3.17 -16.4 -18.7 -18.9 -19.7 0.79", "Zn 64 (4 O) 3.28 24.1 -20.8 -21.1 -21.7 0.99", "Zn 48 (4 O) 3.36 32.6 -27.2 -27.5 -28.6 0.82", "Zn 49 (4 O) 3.43 -26.6 -21.9 -22.2 -23.1 0.78", "O 72 (GaZn3) 3.45 3.22 3.65 3.53 3.70 0.17", "O 109 (GaZn3) 3.46 -3.18 3.71 3.53 -3.88 0.99", "Ga 28 (4 O) 3.52 9.8 19.1 18.9 19.7 0.23", "O 108 (In3Zn) 3.53 -1.80 -2.69 -2.56 -2.81 0.49", "Ga 44 (4 O) 3.56 19.1 20.7 20.7 21.5 0.47", "O 130 (In2Ga) 3.66 5.30 5.39 4.99 5.62 0.41", "O 145 (InGaZn2) 3.73 3.20 3.32 3.15 3.40 0.77", "O 153 (InGa2) 3.82 4.67 4.85 4.46 5.12 0.32", "In 15 (6 O) 3.88 184 206 204 216 0.40"]}, "run_times": ["r²SCAN ground state, with core levels and field gradients, in VASP, 2 runs (168 to 169 atoms): 440 to 777 s each on 16 vCPUs (AMD EPYC, Intel Xeon).", "LAK ground state, with core levels and field gradients, in VASP (169 atoms): 1,158 s on 16 vCPUs (AMD EPYC).", "HSE06 ground state, with core levels and field gradients, in VASP (169 atoms): 3,070 s on 16 vCPUs (Intel Xeon)."]}